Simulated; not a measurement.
{"formula": "CuAlTeS", "space_group": "Cc", "property": "band gap", "method": {"name": "HSE06, without phonons or spin–orbit coupling, but for the values that name the coupling", "program": "dft", "known_error": "In our tests on 80 compounds of Cu or Ag, HSE06 missed the measured gap by 0.35 eV on average, and was usually too narrow."}, "notes": ["The change that spin–orbit coupling makes to the gap is from HSE06 made self-consistent with it."], "values": {"band_gap_eV": 2.49, "gap_type": "direct", "valence_top_at": "Γ", "conduction_bottom_at": "Γ", "least_direct_gap_eV": 2.49, "band_gap_with_spin_orbit_eV": 2.43, "least_direct_gap_with_spin_orbit_eV": 2.43}, "structure": {"cell": {"a": 8.003, "b": 8.001, "c": 6.83, "beta": 124.73}, "sites": [["Cu", "4a", 0, 0.1511, 0], ["Al", "4a", 0.0449, 0.3941, 0.4985], ["Te", "4a", 0.148, 0.121, 0.7497], ["S", "4a", 0.15, 0.3788, 0.249]], "relaxed_in": "r²SCAN", "starting_structure": "a calculated one from the Open Quantum Materials Database"}, "ground_state": {"method": "r²SCAN", "program": "dft", "energy_above_hull_meV_per_atom": 45, "band_gap_eV": 1.82, "band_gap_with_spin_orbit_eV": 1.8, "magnetic_order": "none"}, "run_times": {"this_property": ["HSE06 single point with band energies (8 atoms, 60 k-points, bands at 2 k-points): 47 s on 16 vCPUs (AMD EPYC).", "HSE06 single point (8 atoms, 3×3×3 k-mesh): 18 s on 16 vCPUs (AMD EPYC).", "HSE06+SOC single point (8 atoms, 3×3×3 k-mesh): 3.8 min on 16 vCPUs (Intel Xeon).", "Together these used 78 vCPU-minutes."]}}